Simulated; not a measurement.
{"formula": "Eu(HF)(BF4)2F", "space_group": "P2_1/m", "property": "Mössbauer parameters", "of": {"nucleus": "151Eu"}, "method": {"name": "r²SCAN", "program": "dft", "known_error": "In our tests its isomer shifts missed 26 measured ones by 1.3 mm/s on average, of a range of 14."}, "notes": ["The parameters are for atoms at rest. Velocities are for the γ ray of 21.54 keV. The coupling is eQVzz, for the ground level's tabulated quadrupole moment Q of +903 mb (Stone, IAEA, INDC(NDS)-0833, 2021).", "The isomer shift is against EuF₃, from the density at the nucleus by a straight line that is fitted to the measured shifts of 26 sites. It spreads the shifts of Eu(II) about half as widely again as they are measured. For Eu(III) it has held only in oxides and a fluoride. Beside Cl and Br, r²SCAN left that ion partly divalent, and its shift 4 mm/s too low. We haven't compared this nucleus's calculated couplings with measured ones.", "Spin–orbit coupling is left out, which can move the gradients at and beside Eu. In our tests it moved some heavy elements' by next to nothing, and Bi's in Bi₂Se₃ by over half.", "The gradients are those of the magnetic state, whose order, uneven filling of the orbitals or slight distortion can give a site a gradient or an asymmetry that the structure's symmetry forbids.", "The line was fitted to shifts from −13.6 to +0.8 mm/s, so one outside that range may be further off.", "The remaining notes are on the crystal's structure and ground state.", "r²SCAN puts Eu's filled 4f levels too high, which narrows the gap of a compound of divalent Eu or closes it, and its volume can be 5% too small. It also binds trivalent Eu too weakly, by about 0.6 eV for each Eu atom beyond its usual error, in our test against measurement.", "Beside the open 4f shell of trivalent Ce, Eu or Yb, the gap in r²SCAN usually opens at the 4f levels, and was 4 to 8 times too narrow in our tests on five oxides.", "r²SCAN can choose the wrong magnetic order, or give one to a crystal that really has none."], "caution": "The crystal's structure or ground state is in some doubt; see the notes after the results.", "values": {"sites": {"Eu": {"isomer_shift_mm_per_s": 1.3, "quadrupole_coupling_mm_per_s": null}}}, "structure": {"cell": {"a": 7.063, "b": 5.773, "c": 8.676, "beta": 113.14}, "sites": [["Eu", "2e", 0.2317, 0.25, 0.155], ["B", "2e", 0.4208, 0.25, 0.8098], ["B", "2e", 0.7403, 0.25, 0.5498], ["H", "2e", 0.9397, 0.25, 0.3544], ["F", "2a", 0, 0, 0], ["F", "2e", 0.2756, 0.25, 0.8842], ["F", "2e", 0.3301, 0.25, 0.6401], ["F", "2e", 0.5692, 0.25, 0.3975], ["F", "2e", 0.9198, 0.25, 0.5199], ["F", "2e", 0.9421, 0.25, 0.2444], ["F", "4f", 0.2631, 0.5527, 0.3567], ["F", "4f", 0.4507, 0.5521, 0.1315]], "relaxed_in": "r²SCAN", "starting_structure": "a guess, made by putting other elements into another crystal's structure, and relaxing or resizing it with learned potentials"}, "ground_state": {"method": "r²SCAN", "program": "dft", "energy_above_hull_meV_per_atom": 0, "magnetic_order": "ferromagnetic", "kind_of_order_is_decided_in_this_method": false}, "notes_on_the_results": {"notes": ["At Eu the calculation gives a quadrupole coupling eQVzz of +11.19 mm/s, from Vzz = +8.91 at 85° to its shortest bond (to F) and η = 0.58, with Vzz in 10²¹ V/m².", "No quadrupole coupling is given as a value, since the f shell isn't half full, and this calculation can't be relied on for which of its orbitals are filled.", "No hyperfine field is given, since in our tests at Eu and Gd its contact part was 3 to 8 times the whole measured field.", "The remaining notes are on the crystal's structure and ground state.", "Its Eu has a moment of about 6 μB, which marks it as trivalent, or nearly so. The real trivalent ion has no moment in its ground state, since its orbital moment, which is left out here, cancels its spin. r²SCAN also puts its one empty majority-spin 4f level at or just above the Fermi level, which closes any real gap or makes it far too narrow.", "The magnetic order is undecided, since the lowest states are too close to rank with confidence."]}, "run_times": {"this_property": ["r²SCAN single point with electric field gradients (28 atoms, 192 k-points, spin-polarised): 39 s on 16 vCPUs (AMD EPYC)."]}}